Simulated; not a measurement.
{"series": "Ions by the loss of CO from Cu(CO)X, in the gas", "what_changes": "the ligand X", "about": "These values are gathered from the members' own records, and the series may have further members that aren't given here. A pair of members is compared in the methods that have both. The methods disagree on it if two put it in opposite orders, each by more than any stated margin, and it's otherwise too close to tell if one is within that margin. Signs are counted likewise. A percentage is null where the mean size is within the margin. Agreement between methods doesn't show that they're right.", "quantities": [{"quantity": "the threshold at 0 K of dissociative ionisation, in eV", "methods_and_checks": ["A threshold is the least energy that an electron has to bring for the parts at rest, with no barrier or resonance calculated, and a negative one means that the step gives out energy. Single points in PySCF, in a triple-zeta basis with diffuse functions (quadruple zeta for CCSD(T)), on ωB97X-D3(BJ) structures, with a shared spin–orbit shift and, unless the value is vertical, zero-point energy. A member may never have been made. Each ion has the lowest form that any start reached. Other isomers weren't searched for, and may lie lower. The check that follows covers only the members that are marked as within it. On 16 measured thresholds of dissociative ionisation (of halomethanes, three hydrides and three carbonyls), ωB97M-V is off by a mean of 0.25 eV (2.1%), which passes the limit of 3% that was set beforehand, as do its trends."], "members": [{"member": "e⁻ + CuCp(CO) → CuCp⁺ + CO + 2 e⁻ (X = Cp)", "note": "ωB97M-V is 0.44 eV from CCSD(T) for this value, so the main value is unsure.", "ωB97M-V": 9.28, "PBE0-D3(BJ)": 9.52, "r²SCAN-D4": 9.96, "B2GP-PLYP-D3(BJ)": 9.79, "CCSD(T)": 9.72}, {"member": "e⁻ + CuCl(CO) → CuCl⁺ + CO + 2 e⁻ (X = Cl)", "note": "ωB97M-V is 0.38 eV from CCSD(T) for this value, so the main value is unsure.", "ωB97M-V": 11.64, "PBE0-D3(BJ)": 11.77, "r²SCAN-D4": 12.09, "B2GP-PLYP-D3(BJ)": 12.04, "CCSD(T)": 12.03}, {"member": "e⁻ + Cu(acac)(CO) → Cu(acac)⁺ + CO + 2 e⁻ (X = acac, acetylacetonato)", "note": "The double hybrid lies 0.81 eV outside the other functionals' range for this value. Either side may be wrong, as where one determinant describes a species badly.", "ωB97M-V": 9.13, "PBE0-D3(BJ)": 9.12, "r²SCAN-D4": 9.33, "B2GP-PLYP-D3(BJ)": 10.13}, {"member": "e⁻ + Cu(nacnac)(CO) → Cu(nacnac)⁺ + CO + 2 e⁻ (X = nacnac, N,N'-dimethyl-2,4-pentanediiminato)", "note": "In the reference determinant of B2GP-PLYP-D3(BJ), Cu(nacnac)⁺ is a mixture of spins (⟨S²⟩ is 0.91, against 0.75 for a pure doublet), which makes B2GP-PLYP-D3(BJ) less sure.", "ωB97M-V": 7.86, "PBE0-D3(BJ)": 8.07, "r²SCAN-D4": 8.49, "B2GP-PLYP-D3(BJ)": 8.42}], "agreement": {"margin": 0.05, "all methods": {"on_each_member's_sign": {"agree": 4, "disagree": 0}, "on_each_pair's_order": {"agree": 5, "disagree": 1}}, "PBE0-D3(BJ) against ωB97M-V": {"on_each_member's_sign": {"agree": 4, "disagree": 0}, "on_each_pair's_order": {"agree": 6, "disagree": 0}, "mean_difference": 0.142, "mean_absolute_difference_as_percent_of_the_mean_size": 1.6, "mean_absolute_difference_in_changes_between_members_as_percent_of_their_mean_size": 7.2}, "r²SCAN-D4 against ωB97M-V": {"on_each_member's_sign": {"agree": 4, "disagree": 0}, "on_each_pair's_order": {"agree": 6, "disagree": 0}, "mean_difference": 0.49, "mean_absolute_difference_as_percent_of_the_mean_size": 5.2, "mean_absolute_difference_in_changes_between_members_as_percent_of_their_mean_size": 14.1}, "B2GP-PLYP-D3(BJ) against ωB97M-V": {"on_each_member's_sign": {"agree": 4, "disagree": 0}, "on_each_pair's_order": {"agree": 5, "disagree": 1}, "mean_difference": 0.617, "mean_absolute_difference_as_percent_of_the_mean_size": 6.5, "mean_absolute_difference_in_changes_between_members_as_percent_of_their_mean_size": 16.1}, "CCSD(T) against ωB97M-V": {"on_each_member's_sign": {"agree": 2, "disagree": 0}, "on_each_pair's_order": {"agree": 1, "disagree": 0}, "mean_difference": 0.415, "mean_absolute_difference_as_percent_of_the_mean_size": 4.0, "mean_absolute_difference_in_changes_between_members_as_percent_of_their_mean_size": 2.1}}}, {"quantity": "the threshold at 0 K of dissociative attachment, with the electron on what remains, in eV", "methods_and_checks": ["A threshold is the least energy that an electron has to bring for the parts at rest, with no barrier or resonance calculated, and a negative one means that the step gives out energy. Single points in PySCF, in a triple-zeta basis with diffuse functions (quadruple zeta for CCSD(T)), on ωB97X-D3(BJ) structures, with a shared spin–orbit shift and, unless the value is vertical, zero-point energy. A member may never have been made. Each ion has the lowest form that any start reached. Other isomers weren't searched for, and may lie lower. Thresholds of attachment aren't checked against measurements."], "members": [{"member": "e⁻ + CuCp(CO) → CuCp⁻ + CO (X = Cp)", "note": "CuCp⁻ keeps 1 imaginary mode, of up to 67i cm⁻¹, which pushing the atoms that way didn't remove.", "ωB97M-V": 1.04, "PBE0-D3(BJ)": 1.21, "r²SCAN-D4": 1.55, "B2GP-PLYP-D3(BJ)": 1.4, "CCSD(T)": 1.33}, {"member": "e⁻ + CuCl(CO) → CuCl⁻ + CO (X = Cl)", "ωB97M-V": 0.32, "PBE0-D3(BJ)": 0.43, "r²SCAN-D4": 0.7, "B2GP-PLYP-D3(BJ)": 0.59, "CCSD(T)": 0.56}, {"member": "e⁻ + Cu(acac)(CO) → Cu(acac)⁻ + CO (X = acac, acetylacetonato)", "ωB97M-V": 1.1, "PBE0-D3(BJ)": 1.23, "r²SCAN-D4": 1.56, "B2GP-PLYP-D3(BJ)": 1.46}], "agreement": {"margin": 0.05, "all methods": {"on_each_member's_sign": {"agree": 3, "disagree": 0}, "on_each_pair's_order": {"agree": 2, "disagree": 0, "too_close_to_tell": 1}}, "PBE0-D3(BJ) against ωB97M-V": {"on_each_member's_sign": {"agree": 3, "disagree": 0}, "on_each_pair's_order": {"agree": 2, "disagree": 0, "too_close_to_tell": 1}, "mean_difference": 0.137, "mean_absolute_difference_as_percent_of_the_mean_size": 16.7, "mean_absolute_difference_in_changes_between_members_as_percent_of_their_mean_size": 7.7}, "r²SCAN-D4 against ωB97M-V": {"on_each_member's_sign": {"agree": 3, "disagree": 0}, "on_each_pair's_order": {"agree": 2, "disagree": 0, "too_close_to_tell": 1}, "mean_difference": 0.45, "mean_absolute_difference_as_percent_of_the_mean_size": 54.9, "mean_absolute_difference_in_changes_between_members_as_percent_of_their_mean_size": 16.7}, "B2GP-PLYP-D3(BJ) against ωB97M-V": {"on_each_member's_sign": {"agree": 3, "disagree": 0}, "on_each_pair's_order": {"agree": 3, "disagree": 0}, "mean_difference": 0.33, "mean_absolute_difference_as_percent_of_the_mean_size": 40.2, "mean_absolute_difference_in_changes_between_members_as_percent_of_their_mean_size": 11.5}, "CCSD(T) against ωB97M-V": {"on_each_member's_sign": {"agree": 2, "disagree": 0}, "on_each_pair's_order": {"agree": 1, "disagree": 0}, "mean_difference": 0.265, "mean_absolute_difference_as_percent_of_the_mean_size": 39.0, "mean_absolute_difference_in_changes_between_members_as_percent_of_their_mean_size": 6.9}}}]}